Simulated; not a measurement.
{"formula": "Cs3NaTc2O8", "space_group": "C2/m", "property": "relaxed structure and formation energy", "method": {"name": "r²SCAN", "program": "dft", "known_error": "On oxides and halides in our tests, it missed measured formation enthalpies by 0.07 eV per atom and volumes by 1% on average. Its competing phases and elements may have used any of our builds. Put on one zero, their energies agreed within 0.13 meV per atom in nine of ten, but about one magnetic run in fifty ended in another state."}, "notes": ["A learned potential took the relaxation's first steps, and DFT finished it. No distortion of lower symmetry was looked for, except any that an order of spins or orbitals brings, so the crystal may be unstable against one.", "The hull is built from a list of measured and predicted phases of these elements, in the same method. Most of those were relaxed by a learned potential and then loosely by DFT, which in a few left the potential's cell as it was.", "In our tests the cohesive energies of 22 transition metals missed by 0.4 eV per atom on average, and a compound carries its elements' errors in proportion.", "The density takes Tc's mass number as 98.", "A label such as Cs1 counts that element's sites, in the structure's order.", "The formation energy is relative to bcc Cs, bcc Na, hcp Tc and O₂ molecules.", "Our list of phases has no other structure of this formula, so none was compared.", "Technetium has no stable isotope, so this crystal is radioactive.", "r²SCAN can choose the wrong magnetic order, or give one to a crystal that really has none."], "caution": "Some of these results are doubtful; see the notes after them.", "values": {"formation_energy_eV_per_atom": -1.841, "energy_above_hull_meV_per_atom": 14, "cohesive_energy_eV_per_atom": 4.58, "band_gap_eV": 0.41, "gap_is_direct": false, "least_direct_gap_eV": 0.44, "density_g_per_cm3": 4.38, "volume_Å3_per_atom": 20.21, "magnetic_order": "antiferromagnetic", "kind_of_order_is_decided_in_this_method": true, "net_moment_μB_per_formula_unit": 0.0, "dimensions_of_bonding": 3, "is_polar": false, "nearest_neighbours_Å": {"Tc–O": 1.75, "Na–O": 2.51, "Cs–O": 2.93}, "neighbours": {"Cs1": "12 O at 3.24 to 3.75 Å", "Cs2": "10 O at 2.93 to 3.40 Å", "Na": "6 O (4 at 2.51 and 2 at 2.54 Å) [NaO₆ octahedron, angles 83 to 97°]", "Tc": "4 O (1 at 1.75 and 3 at 1.78 Å) [TcO₄ tetrahedron, angles 105 to 118°]", "O1 and O3": "1 Tc at 1.78 Å, 1 Na at 2.51 to 2.54 Å and 4 Cs at 3.12 to 3.40 Å", "O2": "1 Tc at 1.75 Å and 4 Cs (1 at 2.93, 2 at 3.58 and 1 at 3.75 Å)"}, "shortest_distances_of_other_pairs_Å": {"Cs–Tc": 3.58, "Cs–Na": 3.88}, "lowest_mixture_of_other_formulas": [{"formula": "Cs2TcO4", "space_group": "Pnma", "share_of_atoms": 0.5, "formation_energy_eV_per_atom": -1.865, "structure_is_by_analogy": true}, {"formula": "Cs3Tc2O8", "space_group": "R-3m", "share_of_atoms": 0.309, "formation_energy_eV_per_atom": -1.882, "structure_is_from": "Alexandria"}, {"formula": "Na4TcO5", "space_group": "P-1", "share_of_atoms": 0.119, "formation_energy_eV_per_atom": -1.772, "structure_is_by_analogy": true}, {"formula": "Na2TcO3", "space_group": "C2/m", "share_of_atoms": 0.071, "formation_energy_eV_per_atom": -1.815, "structure_is_by_analogy": true}], "energy_above_that_mixture_meV_per_atom": 14}, "structure": {"cell": {"a": 10.917, "b": 6.284, "c": 8.249, "beta": 91.29}, "sites": [["Cs", "2a", 0, 0, 0], ["Cs", "4i", 0.3369, 0, 0.6675], ["Na", "2c", 0, 0, 0.5], ["Tc", "4i", 0.332, 0, 0.2334], ["O", "4i", 0.1833, 0, 0.3162], ["O", "4i", 0.3434, 0, 0.0227], ["O", "8j", 0.0961, 0.2646, 0.6912]], "relaxed_in": "r²SCAN", "before_relaxation": {"source": "a calculated one from the Alexandria database", "space_group": "P-3m1", "cell": {"a": 6.419, "c": 8.385}, "sites": [["Cs", "1a", 0, 0, 0], ["Cs", "2d", "1/3", "2/3", 0.3278], ["Na", "1b", 0, 0, 0.5], ["Tc", "2d", "1/3", "2/3", 0.7645], ["O", "2d", "1/3", "2/3", 0.9759], ["O", "6i", 0.1818, 0.8182, 0.6876]]}}, "notes_on_the_results": {"notes": ["The crystal's relaxation began in space group P-3m1 with 14 atoms in the primitive cell, and didn't keep that symmetry.", "Through its 6 O, Na shares corners with 6 Tc. Through its 4 O, Tc shares corners with 3 Na. That count leaves out Cs.", "The starting structure's symmetry leaves electrons in a partly filled degenerate level, so strains that split it were tried too, and led to this state.", "The band gap is indirect, from a point near k = (0, 0.44, 0.49) to a point near k = (0, 0.46, 0). The least direct gap lies at a point near k = (0, 0.44, 0.49). Here k is in the reciprocal axes of the conventional cell.", "Without a U, the gap in r²SCAN of a compound with moments on an open d shell can be several times too narrow."]}, "run_times": {"relaxation_and_ground_state": ["The learned potential PET-MAD, first guess at the structure, which DFT may not use (14 atoms): 10 s on 4 vCPUs (AMD EPYC).", "r²SCAN single point, 6 runs (14 atoms): from 9 s (108 k-points, light settings) to 37 s (108 k-points, spin-polarised, light settings) on 4 vCPUs (Intel Xeon), summing to 2.2 min.", "r²SCAN single point, 20 runs (spin-polarised): from 6 s (28 atoms, 54 k-points, light settings) to 33 s (28 atoms, 72 k-points, light settings) on 16 vCPUs, summing to 5.8 min.", "r²SCAN relaxation, 4 runs (spin-polarised): from 14 s (14 atoms, 144 k-points, 5 steps) to 1.7 min (28 atoms, 72 k-points, 7 steps) on 16 vCPUs (Intel Xeon), summing to 4.6 min.", "r²SCAN single point with band energies, 2 runs (14 atoms, 144 k-points, spin-polarised): 35 s (bands at 24 k-points) and 63 s (bands at 143 k-points) on 16 vCPUs (Intel Xeon).", "Together these used 3.4 vCPU-hours."]}}